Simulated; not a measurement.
{"formula": "MgZn7Se8", "space_group": "F-43m", "property": "point defect", "of": {"defect": "Al on Zn's site", "site": ["Zn", "24g", 0, 0.25, 0.25]}, "method": {"name": "r²SCAN supercell at one k-point, searched from several starting structures in PBEsol, corrected for its size, and set against HSE06's band edges, with the energies of the states that are stable or nearly so from a larger supercell of 128 atoms", "program": "VASP 6.6.1, with our DFT code for the band edges and the permittivity, and pydefect 0.10.1 for the correction", "known_error": "Twenty donors' levels were 0.15 eV from measured ones on average, but the seven deeper than 0.1 eV were 0.4 off and the worst 1.4; formation energies were 0.5 eV off for Schottky and Frenkel pairs, nearly all in halides, and a like calculation of neutral oxygen vacancies was 0.8 eV off; those tests had no larger supercell."}, "notes": ["Only the nearest neighbours are listed, so longer bonds may be left out. An element's sites are numbered in the order in which the structure lists them. HSE06 often makes so wide a gap too narrow, by a few tenths of an eV or, in the widest, by over 2 eV, so levels may lie further from one edge or both than is given, and one just inside the true gap may be missed. The edges' error also passes into the formation energies of charged states, and of those with a shallow or localised carrier.", "The remaining notes are on the crystal's structure and ground state.", "The gap in r²SCAN is typically 20 to 30% too narrow, by our tests."], "caution": "Some of these results are doubtful; see the notes after them.", "values": {"host_band_gap_eV": 2.49, "stable_charges": [1, 0], "transition_levels": [{"charges": "+1/0", "above_valence_band_eV": 2.47, "below_conduction_band_eV": 0.02, "kind": "shallow donor"}], "formation_energy_with_fermi_level_at_valence_band_top_eV": {"+1": -1.62, "0": 0.84}, "formation_energy_with_fermi_level_in_mid_gap_eV": -0.38, "growth_for_these_energies": {"favours_the_defect": "most", "chemical_potentials_from_elements_at_0_K_eV": {"Al": -0.07, "Zn": 0.0}, "in_equilibrium_with": ["the phases into which the crystal would decompose, in its place", "elemental Zn", "solid MgSe from the Materials Project", "solid ZnAl₂Se₄ from the Materials Project"]}}, "structure": {"cell": {"a": 11.402}, "sites": [["Mg", "4a", 0, 0, 0], ["Zn", "4b", 0.5, 0.5, 0.5], ["Zn", "24g", 0, 0.25, 0.25], ["Se", "16e", 0.128, 0.128, 0.128], ["Se", "16e", 0.6251, 0.6251, 0.6251]], "relaxed_in": "r²SCAN", "starting_structure": "an ordered model of a disordered alloy, made by putting other elements into a structure from the Materials Project or the Crystallography Open Database and relaxing it with the learned potential PET-OMat"}, "ground_state": {"method": "r²SCAN", "program": "our DFT code", "energy_above_hull_meV_per_atom": 9, "magnetic_order": "none"}, "notes_on_the_results": {"notes": ["Charges from +1 to −1 were calculated, in a supercell of 64 atoms whose images lie 11.4 Å apart. There, at one mean-value k-point, away from Γ, VASP relaxed 18 defect structures with PBEsol, and then, with r²SCAN, the best at each charge that the defect held. A relaxation stops, often at its first step in the second functional, once it is predicted to gain under 4 meV more in the first or 8 meV in the second, and that gain is counted. One that runs out of steps may have up to 50 meV left. The size correction (after Kumagai and Oba) uses a static permittivity of 9.1. Each of two sites of Zn had its own search through the charges. The numbers here are for the site Zn2, on which the defect costs least in r²SCAN, to within 0.05 eV, at a charge of +1.", "Aligned by the mean electrostatic potential, HSE06's valence-band top lies 0.33 eV below r²SCAN's, and its conduction-band bottom 0.20 eV above r²SCAN's, whose gap is 1.95 eV with the supercell's settings. Unless it is said below, a deep level stays put while those edges move, so its depth changes by that edge's shift.", "With r²SCAN, VASP also relaxed the states that are stable or nearly so in a larger supercell, of 128 atoms whose images lie 16.1 Å apart, and corrected them likewise. That changed their energies by +0.04 eV at +1. The results include those changes, while the structures and any other state's energy are the first cell's. Counting from the valence-band top, the first cell alone gave (+1/0) shallow, about 0.024 eV from the conduction-band bottom by a hydrogen-like model.", "The level (+1/0) is shallow: no deeper state of its electron was found by a search that began in PBEsol, and a hydrogen-like model with a calculated band mass of 0.14 free-electron masses binds it by roughly 0.024 eV.", "At a charge of +1, it has 4 Se at 2.41 Å, where Zn had 4 Se at 2.46 Å.", "These energies put the crystal 9 meV per atom above its competing phases of other formulas, which is within the functional's error, so it is taken as level with them, which narrows the chemical potentials' range or fixes them.", "The levels on the other site are only for information, and are from r²SCAN's energies in the first supercell, counted from HSE06's valence-band top. On Zn1 it costs 0.03 eV more in mid-gap, and has (+1/0) shallow, about 0.024 eV from the conduction-band bottom by a hydrogen-like model.", "With the Fermi level at the valence-band top, the formation energy is 4.25 eV at a charge of −1. By these runs that charge is never stable, and in a larger cell the defect may not keep it.", "With the Fermi level less than 1.62 eV above the valence-band top its energy is below zero, so it would form until it had pushed the Fermi level back."]}, "run_times": {"this_property": ["Our DFT code, r²SCAN single point (16 atoms, 3×3×3 k-mesh): 11 s on 4 vCPUs (AMD EPYC).", "Our DFT code, HSE06 single point with band energies (16 atoms, 3×3×3 k-mesh, bands at 1 k-point): 47 s on 16 vCPUs (AMD EPYC).", "Our DFT code, r²SCAN single point with band energies (16 atoms, 4×4×4 k-mesh, bands at 4 k-points): 15 s on 4 vCPUs (AMD EPYC).", "Our DFT code, r²SCAN DFPT Γ-point phonons, permittivity and Born charges with their ground state (16 atoms, 4×4×4 k-mesh, further k-points of its own for the field's response): 81 s on 16 vCPUs (AMD EPYC).", "pydefect, finite-size charge corrections, 18 runs: 2 to 3 s each on 4 vCPUs (AMD EPYC), summing to 38 s.", "Its runs, timed or not, include those on the perfect crystal, and any on an element, but not those behind its hull of competing phases."]}}